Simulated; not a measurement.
{"subject": "A step of wet etching: the Si–O bond of Si(OSiH₃)₂(CH₃)–OSiH₃, attacked in water by NH₃, with 3 further water molecules", "context": "The cluster is a free molecule that stands for one site of a low-k organosilicate, with no lattice to hold it. The etchant is met in ammonia and the SC-1 clean. Clusters and etchants are crossed systematically, so this needn't be a workable etch, and one step's rate isn't a film's etch rate.", "cluster_smiles": "C[Si:1](O[SiH3])(O[SiH3])[O:2][SiH3]", "etchant_smiles": "[NH3:3]", "numbered_atoms": "1 is the centre, 2 leaves it, and 3 or an atom like it attacks. Protons on N, O, S and halogens are free to move, so the names are of the starting forms.", "total_charge": 0, "method": {"search": "A learned potential (OrbMol-v2), with a correction for the solvent that we fitted to DFT, searched at random for the complexes, intermediates and saddles, with protons passing directly or by way of the other molecules. It kept only paths on which the named etchant breaks the named bond, though a water may bind the centre too, and which leave the cluster's other bonds whole. So an attack by another of the molecules, on another bond or on a capping group may be faster. Most of that search ran on a quicker network that we taught to copy the potential, which then refined the lowest. All structures are closed shells, so no path by way of radicals, or of the solid's own electrons and holes, was searched.", "structures_and_vibrations": "B3LYP-D4 in PySCF, in a C-PCM continuum of water with SMD's radii (but at least 2 Å for metals), then converged the lowest candidates, followed each saddle downhill to both its ends by relaxations in short steps, and gave the vibrations, by differences of its forces. Its basis is def2-SVP on H to F, and def2-TZVP on heavier atoms without the main groups' f functions, with diffuse functions on N, chalcogens and halogens. Every structure, vibration and energy here is from DFT or beyond. ", "energies": "Final energies are single points by PySCF, in the def2-TZVPD basis with density fitting, in SMD's continuum of water at 25 °C, with SMD18's radii for Br and I and at least 2 Å for each metal. Elements past Kr have def2's scalar-relativistic core potentials, and there is no other relativity, no spin–orbit coupling and no counterpoise correction. The second continuum is C-PCM, with 1.2 times the van der Waals radii (1.32 Å for H, and at least 2.4 Å for metals) and no surface tensions. The values in a vacuum are on the same structures. There most ions with two or more negative charges don't bind their last electrons, which only the basis holds in. CCSD(T) is a composite estimate of its basis limit in a vacuum, with ωB97M-V's solvation energy added: Hartree–Fock in quadruple zeta, MP2's correlation extrapolated from triple and quadruple zeta (both by PySCF), and Psi4's DLPNO-CCSD(T) less its local MP2 in triple zeta, with its normal cut-offs, but for a tight one on pairs and looser ones on triples. The bases are jun-cc-pV(n+d)Z for H, B to F and Al to Cl, cc-pwCVnZ for the d block, and aug-cc-pwCVnZ less its highest diffuse shell for the heavier p block, with core potentials from Cu on. The d block's outer cores and the heavier p block's d shells are correlated, and other cores are frozen. On 14 small reactions of ours, the local approximation was 0.014 eV (0.6% of their mean size) from canonical CCSD(T) on average, and at most 0.04 eV (3%), and bound every complex a little too weakly.", "charges_and_bond_orders": "Charges, Wiberg's bond orders (both in intrinsic atomic orbitals) and frontier levels are ωB97M-V's in SMD. Atoms are numbered by their lines in that point's own structure, and angles are in degrees.", "free_energies": "A free energy adds to each method's energy the zero-point and thermal terms of a rigid rotor and harmonic oscillator, with Grimme's free-rotor entropy for soft modes, at 1 mol/L. Each state is the lowest arrangement that was found for it, with no symmetry number or entropy of conformers, so values are for one bond. Changes of conformer and of hydrogen bonds, the moves of protons away from an intermediate's centre or within the reactants' and products' complexes, and a metal's uptake of water are all taken to be fast.", "barriers_and_rates": "The barrier is the largest rise in free energy along the path, from the separate reactants, their complex, or any intermediate that is reached before that rise's top. B3LYP-D4, with estimated thermal terms, judges which minima off the path are so reached. But where such a minimum seemed deep enough to raise the barrier, and its way in lay within about 30 kJ/mol of that top, ωB97M-V at 25 °C settles it for all methods. Every method's barrier is along the path that is lowest by ωB97M-V, which needn't be its own lowest. Rates are Eyring's, with no tunnelling or recrossing. The continuum is that of pure water at 25 °C at every temperature, which is a rough stand-in for a hot or concentrated bath, and its own entropy is counted in the energy. Bringing molecules together costs a gas's entropy here, so a barrier from the separate reactants probably grows too fast with temperature, by roughly 15 kJ/mol in 100 K, and these rates give no reliable activation energy."}, "known_errors": "These calculations missed their check against measurements, in every method. On 31 measured rates of molecules in water, ωB97M-V's barriers are 13 kJ/mol (17%) off on average, which is over a hundredfold in rate. It orders 49 of 53 clearly different pairs of molecules' rates rightly, but its differences are about as far off as the measured ones are large. Against 19 etch rates of Si, Ge and their compounds, each taken as one site's barrier, it's 27 kJ/mol (30%) off, and orders only 16 of 21 clear pairs rightly, so it doesn't predict selectivities. Its 22 activation energies are 30 kJ/mol (51%) too low on average. No molecule tested an oxidation, fluoride's attack on Si, or any bond of Si or Ge but Si–O, and nothing tested HfO₂, ZrO₂, a low-k film or any III–V compound but AlN. For Si–O bonds, ωB97M-V's barriers are 13 kJ/mol (19%) too high on average for four methylsiloxanes with H₃O⁺ and OH⁻, but 30 (30%) too low against six etch rates of silica. In our own tests, three new searches in place of the one, with an earlier and less thorough way of following them up, moved 102 barriers by 4 kJ/mol (6%) on average, 13 of them by over 10, and by at most 26. Converging and vibrating the structures again in a triple-zeta basis on every atom moved 21 smaller cases' barriers by 1.2 kJ/mol (1.4%) on average, and by at most 4. The forces leave out the grid's response. Adding it, on a finer grid, moved 34 structures' free energies by 0.3 kJ/mol on average (0.4% of a typical barrier), and by at most 3.", "separate_reactants": {"about": "The zero of every level is the cluster alone at 1 mol/L, and the etchant together with its waters at 1 mol/L, each in the continuum.", "cluster": {"centre": "Si2", "centre's_charge": 1.84, "centre's_neighbours": [{"atoms": "Si2–O7", "group": "O(Si), which leaves", "length_ang": 1.637, "bond_order": 0.72, "charge": -1.01, "hydrogen_bonds_accepted": 0}, {"atoms": "Si2–C1", "group": "CH₃", "length_ang": 1.834, "bond_order": 0.82, "charge": -0.93, "angle_from_the_leaving_atom": 111}, {"atoms": "Si2–O3", "group": "O(Si)", "length_ang": 1.637, "bond_order": 0.72, "charge": -1.01, "hydrogen_bonds_accepted": 0, "angle_from_the_leaving_atom": 108}, {"atoms": "Si2–O5", "group": "O(Si)", "length_ang": 1.637, "bond_order": 0.72, "charge": -1.01, "hydrogen_bonds_accepted": 0, "angle_from_the_leaving_atom": 108}], "highest_filled_eV": -10.901, "lowest_empty_eV": 0.839}, "etchant_with_its_waters": {"molecules": "NH₃ + 3 H₂O", "highest_filled_eV": -10.594, "imaginary_modes_counted_as_real_per_cm": ["14i"]}}, "mechanism": "associative: the centre takes a new group, and the bond breaks afterwards", "lowest_path_found": [{"point": "the reactants' complex", "molecules": "Si₄CH₁₂O₃ + NH₃ + 3 H₂O", "free_energy_at_25_C_kJ_per_mol": {"ωB97M-V": 35.2, "PBE0-D3(BJ)": 34.0, "r²SCAN-D4": 33.1, "LC-ωPBE-D3(BJ)": 35.4, "ωB97M-V in C-PCM": 40.5}, "energy_without_thermal_terms_by_ωB97M-V_kJ_per_mol": -30.5, "centre": "Si2", "centre's_charge": 1.83, "centre's_neighbours": [{"atoms": "Si2–O7", "group": "O(Si), which leaves", "length_ang": 1.643, "bond_order": 0.71, "charge": -1.0, "hydrogen_bonds_accepted": 1}, {"atoms": "Si2–C1", "group": "CH₃", "length_ang": 1.836, "bond_order": 0.82, "charge": -0.94, "angle_from_the_leaving_atom": 112}, {"atoms": "Si2–O3", "group": "O(Si)", "length_ang": 1.64, "bond_order": 0.72, "charge": -1.0, "hydrogen_bonds_accepted": 1, "angle_from_the_leaving_atom": 107}, {"atoms": "Si2–O5", "group": "O(Si)", "length_ang": 1.628, "bond_order": 0.74, "charge": -1.0, "hydrogen_bonds_accepted": 0, "angle_from_the_leaving_atom": 107}]}, {"point": "saddle 1", "what": "Between the two ends of its descents, Si2–N9 forms.", "unstable_mode_per_cm": "105i", "that_mode_mostly_changes": ["Si2–N9"], "free_energy_at_25_C_kJ_per_mol": {"ωB97M-V": 67.7, "PBE0-D3(BJ)": 72.8, "r²SCAN-D4": 71.1, "LC-ωPBE-D3(BJ)": 70.9, "ωB97M-V in C-PCM": 73.3}, "energy_without_thermal_terms_by_ωB97M-V_kJ_per_mol": -5.2, "centre": "Si2", "centre's_charge": 1.77, "centre's_neighbours": [{"atoms": "Si2–O7", "group": "O(Si), which leaves", "length_ang": 1.708, "bond_order": 0.61, "charge": -1.0, "hydrogen_bonds_accepted": 1}, {"atoms": "Si2–C1", "group": "CH₃", "length_ang": 1.85, "bond_order": 0.82, "charge": -0.9, "angle_from_the_leaving_atom": 102}, {"atoms": "Si2–O3", "group": "O(Si)", "length_ang": 1.64, "bond_order": 0.72, "charge": -1.0, "hydrogen_bonds_accepted": 0, "angle_from_the_leaving_atom": 97}, {"atoms": "Si2–O5", "group": "O(Si)", "length_ang": 1.658, "bond_order": 0.7, "charge": -0.99, "hydrogen_bonds_accepted": 1, "angle_from_the_leaving_atom": 98}, {"atoms": "Si2–N9", "group": "NH₃", "length_ang": 2.507, "bond_order": 0.18, "charge": -0.81, "hydrogen_bonds_accepted": 0, "angle_from_the_leaving_atom": 176}], "other_imaginary_modes_counted_as_real_per_cm": ["1i"]}, {"point": "intermediate 1", "what": "an adduct", "molecules": "Si₄CH₁₅NO₃ + 3 H₂O", "free_energy_at_25_C_kJ_per_mol": {"ωB97M-V": 66.3, "PBE0-D3(BJ)": 68.2, "r²SCAN-D4": 66.4, "LC-ωPBE-D3(BJ)": 65.3, "ωB97M-V in C-PCM": 74.1}, "energy_without_thermal_terms_by_ωB97M-V_kJ_per_mol": -12.2, "centre": "Si2", "centre's_charge": 1.75, "centre's_neighbours": [{"atoms": "Si2–O7", "group": "O(Si), which leaves", "length_ang": 1.762, "bond_order": 0.54, "charge": -1.0, "hydrogen_bonds_accepted": 1}, {"atoms": "Si2–C1", "group": "CH₃", "length_ang": 1.866, "bond_order": 0.8, "charge": -0.91, "angle_from_the_leaving_atom": 97}, {"atoms": "Si2–O3", "group": "O(Si)", "length_ang": 1.66, "bond_order": 0.69, "charge": -1.0, "hydrogen_bonds_accepted": 0, "angle_from_the_leaving_atom": 93}, {"atoms": "Si2–O5", "group": "O(Si)", "length_ang": 1.68, "bond_order": 0.67, "charge": -1.0, "hydrogen_bonds_accepted": 1, "angle_from_the_leaving_atom": 92}, {"atoms": "Si2–N9", "group": "NH₃", "length_ang": 2.089, "bond_order": 0.36, "charge": -0.76, "hydrogen_bonds_accepted": 0, "angle_from_the_leaving_atom": 175}], "imaginary_modes_counted_as_real_per_cm": ["12i"]}, {"point": "saddle 2", "what": "Between the two ends of its descents, Si2–O7 breaks.", "unstable_mode_per_cm": "115i", "that_mode_mostly_changes": ["Si2–O7"], "free_energy_at_25_C_kJ_per_mol": {"ωB97M-V": 135.2, "PBE0-D3(BJ)": 131.8, "r²SCAN-D4": 129.1, "LC-ωPBE-D3(BJ)": 134.0, "ωB97M-V in C-PCM": 143.1}, "energy_without_thermal_terms_by_ωB97M-V_kJ_per_mol": 54.3, "centre": "Si2", "centre's_charge": 1.78, "centre's_neighbours": [{"atoms": "Si2–O7", "group": "O(Si), which leaves", "length_ang": 2.449, "bond_order": 0.17, "charge": -1.03, "hydrogen_bonds_accepted": 2}, {"atoms": "Si2–C1", "group": "CH₃", "length_ang": 1.845, "bond_order": 0.85, "charge": -0.9, "angle_from_the_leaving_atom": 82}, {"atoms": "Si2–O3", "group": "O(Si)", "length_ang": 1.623, "bond_order": 0.76, "charge": -0.99, "hydrogen_bonds_accepted": 0, "angle_from_the_leaving_atom": 81}, {"atoms": "Si2–O5", "group": "O(Si)", "length_ang": 1.674, "bond_order": 0.67, "charge": -1.03, "hydrogen_bonds_accepted": 0, "angle_from_the_leaving_atom": 172}, {"atoms": "Si2–N9", "group": "NH₃", "length_ang": 1.835, "bond_order": 0.58, "charge": -0.78, "hydrogen_bonds_accepted": 0, "angle_from_the_leaving_atom": 77}]}, {"point": "the products' complex", "molecules": "Si₃CH₁₃NO₃ + SiH₄O + 2 H₂O", "free_energy_at_25_C_kJ_per_mol": {"ωB97M-V": 71.4, "PBE0-D3(BJ)": 72.8, "r²SCAN-D4": 69.1, "LC-ωPBE-D3(BJ)": 73.6, "ωB97M-V in C-PCM": 74.6}, "energy_without_thermal_terms_by_ωB97M-V_kJ_per_mol": -8.5, "centre": "Si2", "centre's_charge": 1.75, "centre's_neighbours": [{"atoms": "Si2–O7", "group": "OH(Si), which leaves", "length_ang": 3.919, "bond_order": 0, "charge": -0.91, "hydrogen_bonds_accepted": 1}, {"atoms": "Si2–C1", "group": "CH₃", "length_ang": 1.875, "bond_order": 0.78, "charge": -0.91}, {"atoms": "Si2–O3", "group": "O(Si)", "length_ang": 1.743, "bond_order": 0.57, "charge": -1.02, "hydrogen_bonds_accepted": 0}, {"atoms": "Si2–O5", "group": "O(Si)", "length_ang": 1.68, "bond_order": 0.67, "charge": -1.02, "hydrogen_bonds_accepted": 0}, {"atoms": "Si2–N9", "group": "NH₃", "length_ang": 2.091, "bond_order": 0.35, "charge": -0.76, "hydrogen_bonds_accepted": 0}, {"atoms": "Si2–O10", "group": "OH", "length_ang": 1.676, "bond_order": 0.71, "charge": -0.88, "hydrogen_bonds_accepted": 1}]}], "barrier": {"at_25_C_kJ_per_mol": {"ωB97M-V": 135.2, "PBE0-D3(BJ)": 131.8, "r²SCAN-D4": 129.1, "LC-ωPBE-D3(BJ)": 134.0, "ωB97M-V in C-PCM": 143.1}, "range_over_the_methods_kJ_per_mol": 14.0, "that_range_as_percent_of_ωB97M-V's_barrier": 10, "by_ωB97M-V_it_runs": "from the separate reactants to saddle 2", "its_parts_by_ωB97M-V_kJ_per_mol": {"energy_in_a_vacuum": 55.8, "the_continuum": -1.5, "zero_point_energy": 16.2, "thermal_enthalpy": -6.9, "minus_T_times_entropy": 71.6}, "the_same_rise_by_the_structures'_B3LYP-D4_kJ_per_mol": 135.3}, "rates": [{"celsius": 25, "barrier_by_ωB97M-V_kJ_per_mol": 135.2, "log10_of_the_rate_per_second_with_1_mol_per_L_of_etchant": {"ωB97M-V": -10.9, "PBE0-D3(BJ)": -10.3, "r²SCAN-D4": -9.8, "LC-ωPBE-D3(BJ)": -10.7, "ωB97M-V in C-PCM": -12.3}, "log10_of_the_dilute_rate_constant_from_the_separate_reactants_by_ωB97M-V_L_per_mol_s": -10.9}, {"celsius": 80, "barrier_by_ωB97M-V_kJ_per_mol": 147.6, "log10_of_the_rate_per_second_with_1_mol_per_L_of_etchant": {"ωB97M-V": -9.0, "PBE0-D3(BJ)": -8.5, "r²SCAN-D4": -8.1, "LC-ωPBE-D3(BJ)": -8.8, "ωB97M-V in C-PCM": -10.1}}], "net_reaction": {"about": "That bond's reaction with the neutral reagent, between separate molecules in the continuum with no explicit water, each at 1 mol/L but for water, which is pure. Against eight measured equilibria, ωB97M-V's net reactions are 28 kJ/mol (109%) too favourable for the four in which HF replaces a borate's OH, and 6 (47%) off on average for the rest.", "smiles": "C[Si](O[SiH3])(O[SiH3])O[SiH3] + N >> C[Si](N)(O[SiH3])O[SiH3] + O[SiH3]", "free_energy_at_25_C_kJ_per_mol": {"ωB97M-V": 54.8, "PBE0-D3(BJ)": 53.8, "r²SCAN-D4": 56.4, "LC-ωPBE-D3(BJ)": 55.3, "CCSD(T)": 56.8, "ωB97M-V in C-PCM": 60.9}, "energy_without_thermal_terms_by_ωB97M-V_kJ_per_mol": 60.3}, "other_saddles_or_held_points": {"about": "These are the structures' own B3LYP-D4 energies, with no thermal terms, above the reactants' complex. None is on the paths above.", "list": [{"between": ["the reactants' complex", "an adduct"], "is_a_saddle": true, "energy_kJ_per_mol": 55.1, "changing_bonds_ang": ["Si–O 1.91", "N–H 1.31", "O–H 1.19"]}, {"between": ["intermediate 1", "an adduct"], "is_a_saddle": true, "energy_kJ_per_mol": 71.2, "changing_bonds_ang": ["Si–O 2.47"]}, {"between": ["the products' complex", "an adduct"], "is_a_saddle": true, "energy_kJ_per_mol": 104.5, "changing_bonds_ang": ["Si–O 2.39"]}, {"between": ["the products' complex", "an adduct"], "is_a_saddle": true, "energy_kJ_per_mol": 113.0, "changing_bonds_ang": ["Si–O 1.85", "O–H 1.46", "O–H 1.46", "O–H 1.18", "O–H 1.05", "O–H 1.24", "O–H 1.05"]}, {"between": ["an adduct", "an adduct"], "is_a_saddle": true, "energy_kJ_per_mol": 118.9, "changing_bonds_ang": ["O–H 1.46", "O–H 1.46", "O–H 1.05", "O–H 1.27", "O–H 1.05", "O–H 1.15"]}, {"between": ["an adduct", "an adduct"], "is_a_saddle": true, "energy_kJ_per_mol": 119.2, "changing_bonds_ang": ["O–H 1.47", "O–H 1.46", "O–H 1.15", "O–H 1.05", "O–H 1.27", "O–H 1.05"]}, {"between": ["intermediate 1", "an adduct"], "is_a_saddle": true, "energy_kJ_per_mol": 120.2, "changing_bonds_ang": ["Si–O 1.90", "O–H 1.25", "O–H 1.60", "O–H 1.17", "O–H 1.02"]}]}, "starts_in_the_search": 9415, "series": ["Si(OSiH₃)₂R–OSiH₃, in which what changes is the group R on the centre", "Si–OSiH₃, with OSiH₃ or CH₃ on the centre, in which what changes is the number of CH₃ groups on the centre", "Si(OSiH₃)₂(CH₃)–OSiH₃ with each etchant"], "structures_ang": {"the separate cluster": ["C -0.436 2.514 -1.015", "Si -0.142 0.832 -0.345", "O -1.552 0.116 0.077", "Si -2.288 -0.923 1.121", "O 0.814 0.897 0.982", "Si 1.932 0.108 1.898", "O 0.594 -0.116 -1.459", "Si 0.783 -1.652 -2.021", "H 0.515 2.979 -1.320", "H -0.908 3.155 -0.255", "H -1.099 2.469 -1.893", "H -1.984 -0.538 2.520", "H -1.806 -2.304 0.877", "H -3.748 -0.852 0.884", "H 2.375 1.025 2.972", "H 1.325 -1.108 2.493", "H 3.090 -0.284 1.059", "H -0.543 -2.267 -2.273", "H 1.557 -1.586 -3.281", "H 1.519 -2.465 -1.022"], "the reactants' complex": ["C 0.155 3.324 -0.116", "Si 0.257 1.492 -0.171", "O 0.186 0.858 1.339", "Si 1.030 -0.021 2.458", "O 1.635 0.969 -0.864", "Si 2.389 0.322 -2.177", "O -0.994 0.840 -1.015", "Si -2.498 1.168 -1.625", "N 1.928 -2.691 -0.062", "O -2.686 0.363 1.995", "O -2.392 -2.308 1.286", "O -0.654 -2.061 -0.778", "H -0.775 3.646 0.378", "H 1.006 3.740 0.446", "H 0.172 3.744 -1.135", "H 0.983 0.708 3.746", "H 0.394 -1.348 2.611", "H 2.434 -0.182 2.016", "H 3.552 -0.461 -1.702", "H 2.854 1.416 -3.064", "H 1.456 -0.555 -2.921", "H -3.094 2.318 -0.908", "H -2.372 1.489 -3.066", "H -3.333 -0.041 -1.451", "H 2.417 -3.113 -0.855", "H 2.542 -1.957 0.299", "H 1.880 -3.410 0.664", "H -2.615 -0.591 1.754", "H -1.793 0.705 1.822", "H -1.934 -2.757 2.013", "H -1.723 -2.262 0.551", "H 0.302 -2.234 -0.514", "H -0.709 -1.106 -0.956"], "saddle 1": ["C -1.710 0.019 0.900", "Si 0.029 -0.410 0.434", "O 0.836 -1.536 1.311", "Si 1.213 -3.108 1.574", "O 0.445 -0.332 -1.169", "Si 1.776 0.263 -1.954", "O 0.904 0.951 0.981", "Si 2.115 1.102 2.091", "N -1.164 -2.410 -0.494", "O -1.803 0.277 -2.886", "O -0.126 3.302 -0.060", "O -2.318 2.696 -1.604", "H -1.750 1.003 1.391", "H -2.107 -0.735 1.596", "H -2.366 0.041 0.019", "H 0.038 -3.848 2.096", "H 2.303 -3.147 2.577", "H 1.675 -3.751 0.320", "H 1.788 -0.346 -3.304", "H 1.697 1.736 -2.078", "H 3.012 -0.109 -1.226", "H 1.671 0.653 3.434", "H 2.464 2.541 2.152", "H 3.316 0.328 1.694", "H -1.831 -2.031 -1.170", "H -1.084 -0.085 -2.337", "H -1.707 -2.977 0.161", "H -0.564 -3.051 -1.018", "H -1.545 2.903 -1.021", "H -0.387 3.854 0.693", "H 0.255 2.488 0.342", "H -3.064 2.586 -0.995", "H -2.012 1.135 -2.448"], "intermediate 1": ["C 1.141 -0.164 -1.560", "Si 0.240 -0.638 0.003", "O 0.892 -1.747 1.052", "Si 1.623 -3.141 1.478", "O -1.382 -0.252 0.206", "Si -2.156 0.611 1.387", "O 0.765 0.726 0.988", "Si 1.729 0.770 2.315", "N -0.531 -2.263 -1.058", "O -2.574 0.473 -2.313", "O 0.407 3.102 -0.312", "O -0.859 2.634 -2.707", "H 0.434 -0.031 -2.394", "H 1.830 -0.976 -1.848", "H 1.725 0.760 -1.448", "H 0.985 -4.299 0.798", "H 1.502 -3.311 2.945", "H 3.059 -3.100 1.105", "H -1.690 0.207 2.734", "H -1.972 2.071 1.214", "H -3.598 0.294 1.257", "H 1.123 0.075 3.478", "H 1.921 2.199 2.672", "H 3.063 0.169 2.054", "H -1.108 -1.950 -1.843", "H -2.235 0.117 -1.470", "H -1.132 -2.848 -0.472", "H 0.187 -2.876 -1.454", "H -0.410 2.809 -1.841", "H -0.187 3.623 0.249", "H 0.533 2.252 0.179", "H -1.333 3.453 -2.912", "H -1.993 1.251 -2.481"], "saddle 2": ["C -0.743 1.574 1.926", "Si -0.930 0.668 0.330", "O -0.091 1.046 -1.007", "Si 1.045 1.016 -2.184", "O -2.477 1.064 -0.172", "Si -3.207 1.438 -1.596", "O 1.256 -0.233 0.970", "Si 2.495 0.729 1.365", "N -1.259 -1.130 0.502", "O 0.495 -2.050 2.700", "O -0.459 -2.601 -1.771", "O 1.933 -2.245 -0.604", "H -0.510 0.883 2.749", "H -1.673 2.111 2.163", "H 0.072 2.311 1.862", "H 1.053 2.346 -2.837", "H 0.688 -0.023 -3.179", "H 2.394 0.731 -1.646", "H -2.720 2.740 -2.117", "H -2.949 0.390 -2.617", "H -4.665 1.528 -1.347", "H 2.377 2.101 0.788", "H 3.800 0.179 0.887", "H 2.626 0.907 2.844", "H -1.010 -1.660 -0.371", "H -0.745 -1.577 1.282", "H -2.260 -1.293 0.660", "H 0.212 -1.612 3.516", "H 0.895 -1.321 2.136", "H -0.520 -2.092 -2.594", "H 0.486 -2.510 -1.476", "H 1.705 -1.457 -0.020", "H 2.687 -1.962 -1.142"], "the products' complex": ["C -2.753 -0.409 1.328", "Si -0.919 -0.355 0.940", "O -0.973 -0.848 -0.731", "Si -1.926 -1.672 -1.759", "O 0.051 -1.644 1.408", "Si 0.942 -2.715 0.536", "O 0.807 1.744 -1.882", "Si 0.799 0.740 -3.197", "N -0.650 0.249 2.924", "O -0.154 1.098 0.607", "O 2.218 1.854 1.684", "O 3.116 2.506 -0.805", "H -2.959 -1.219 2.047", "H -3.078 0.531 1.801", "H -3.388 -0.575 0.445", "H -2.637 -2.790 -1.080", "H -1.101 -2.247 -2.851", "H -2.958 -0.790 -2.371", "H 1.699 -3.540 1.510", "H 0.093 -3.618 -0.280", "H 1.907 -2.026 -0.357", "H 1.541 1.363 -4.324", "H 1.425 -0.571 -2.896", "H -0.615 0.549 -3.587", "H 0.343 0.343 3.151", "H 0.060 1.248 -0.343", "H -1.089 1.151 3.127", "H -1.041 -0.429 3.583", "H 1.689 2.065 -1.533", "H 1.318 1.593 1.361", "H 2.067 2.608 2.274", "H 2.881 2.350 0.146", "H 3.288 3.457 -0.876"]}, "run_times": ["search by a learned potential (OrbMol-v2) plus a model of solvation (33 atoms): 1,161 s on 32 vCPUs (AMD EPYC).", "convergence of saddles, with the descents to their ends, by B3LYP-D4 in C-PCM water, in PySCF, 13 runs (33 atoms): 143 to 1,612 s each on 16 vCPUs (AMD EPYC).", "relaxation of the lowest candidates by B3LYP-D4 in C-PCM water, in PySCF, 4 runs (33 atoms): 57 to 836 s each on 16 vCPUs (AMD EPYC, Intel Xeon).", "vibrations by B3LYP-D4 in C-PCM water, in PySCF, 5 runs (33 atoms): 784 to 1,738 s each on 32 vCPUs (AMD EPYC).", "def2-TZVPD single points in PySCF, in four functionals in SMD water, and in ωB97M-V also in C-PCM and a vacuum, 9 runs (33 atoms): 686 to 860 s each on 8 vCPUs (AMD EPYC, Intel Xeon).", "search by a learned potential (OrbMol-v2) plus a model of solvation, 3 runs (13 to 20 atoms): 152 to 353 s each on 16 vCPUs (AMD EPYC).", "relaxation of the lowest candidates by B3LYP-D4 in C-PCM water, in PySCF, 2 runs (18 to 20 atoms): 205 to 207 s each on 8 vCPUs (AMD EPYC).", "vibrations by B3LYP-D4 in C-PCM water, in PySCF, 2 runs (18 to 20 atoms): 183 to 328 s each on 16 vCPUs (AMD EPYC).", "relaxation of the lowest candidates by B3LYP-D4 in C-PCM water, in PySCF, 3 runs (4 to 13 atoms): 17 to 99 s each on 4 vCPUs (AMD EPYC, Intel Xeon).", "vibrations by B3LYP-D4 in C-PCM water, in PySCF, 3 runs (4 to 13 atoms): 12 to 175 s each on 4 vCPUs (AMD EPYC).", "search by a learned potential (OrbMol-v2) plus a model of solvation, 2 runs (4 to 6 atoms): 14 to 18 s each on 4 vCPUs (AMD EPYC).", "def2-TZVPD single points in PySCF, in four functionals in SMD water, and in ωB97M-V also in C-PCM and a vacuum, 5 runs (4 to 20 atoms): 14 to 327 s each on 4 vCPUs (AMD EPYC)."]}